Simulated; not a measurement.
{"step": "MoF5* + SiI3* → MoF4* + SiFI3*", "face": "tetragonal MoSi₂(112)", "about": "Part of a network of reactions for the thermal atomic layer deposition of MoSi2 on itself. The slab was cut from the crystal at rev-vdW-DF2's lattice (a = 3.215, c = 7.867 Å), and is 8.3 Å thick, with its lowest 57% of atoms held and Si outermost. In rev-vdW-DF2 it had the lowest surface energy of 19 endings of 9 low-index faces that aren't polar, each in its smallest cell, at chemical potentials midway between those of the film's equilibria with its two neighbouring solids. In rev-vdW-DF2's tests of this slab with Cl, CO and an adatom, a finer k-mesh than the energies' moved an energy of adsorption by up to 0.02 eV (1.8%), a wider cell (where the site was the same) by 0.03 eV (2.3%), and more held layers by 0.09 eV (7.4%), where the percentages are of those energies' mean size. Its outer atoms shift off their symmetric places, in patterns that lie within 0.02 eV a cell of one another. The film is taken to be this form of the crystal, though it may grow in another, or be amorphous.", "method": "Plane-wave PAW DFT in our DFT code. rev-vdW-DF2 made the structures and vibrations, from starts that learned potentials proposed, and r²SCAN+rVV10, optB88-vdW and RPBE are single points on those structures. optB88-vdW is close kin to rev-vdW-DF2, so their agreement shows little, and RPBE has no dispersion, so it binds large fragments too weakly. A star marks what is adsorbed. Each fragment is alone in its cell on a clean face, where a film that grows is crowded and rough. Energies are electronic, with no zero-point energy unless they say so. The slab is Mo32Si80, with its lowest 64 atoms held, in a cell of 1.65 nm² by 27.5 Å, with a dipole correction. Its k-mesh is 2×2 shifted for structures and 2×2 shifted for energies, which are extrapolated from a Gaussian smearing of 0.2 eV. Each energy had a search for lower electronic states. rev-vdW-DF2's also tested for a magnet, and the other methods have spin only where it found one. Wavenumbers are with the slab held still, so by the reduced mass the stretch of a bond to one of its atoms is too low, by up to about half where that atom is much the lighter. Reactants and products are each at their lowest found, and apart, from runs that aren't among those timed here. For a metal complex that any cycle doses, a whole silane, H2, O2, O3 and N2O, that is only among the forms in which it lands from the gas. Atoms count as bonded within 1.22 times the sum of their covalent radii plus 0.1 Å, and hollows of different stacking aren't told apart.", "search": "The learned potential PET-MAD began 36 scans and 80 guesses with the bonds half made, and refined the lowest. Another learned potential climbed from 32 copies of the lowest tops. DFT tried 1 of the lowest paths, and a lower one may exist. Moves between sites and conformers are taken to be faster than the step. One calculator jumped between all these structures, which is the likely cause of any warning on its trajectory's energy.", "known_errors": ["Against 15 barriers of small molecules on Ru, Rh, Ir and NiAl, derived from measurements (three are those of functionals that match molecular beams, one of them RPBE), the mean absolute error was 0.41 eV (46% of the mean size) in rev-vdW-DF2, 0.50 (55%) in r²SCAN+rVV10, 0.35 (39%) in optB88-vdW and 0.16 (18%) in RPBE. On average rev-vdW-DF2 put the 7 from the gas 0.56 eV (77%) too low, the 5 splittings on the surface 0.29 eV (31%) too low and the 3 recombinations 0.28 eV (22%) too high. In rev-vdW-DF2, 29 differences between them of over 0.2 eV (0.87 on average) were 58% off, and 86% had the right sign. So rev-vdW-DF2 missed our pass mark (0.2 eV and 25%, with differences under 50% off and 85% right in sign). RPBE met it. Trends between faces are barely tested. No measured case had a halogen, a precursor or a large ligand, or was on Mo or a silicide.", "In all 26 whole reactions that were checked against tabulated enthalpies (of metal halides, carbonyls and RuO₄), all four methods put the way from the gaseous precursor to the film too far uphill, by a mean 1.6 to 1.9 eV a molecule (47% to 57% of the mean size). Their spread doesn't show this error, and how it's shared among the steps is unknown.", "A random 162 steps were searched again on PET-MAD alone, about three times as hard and from another seed. In rev-vdW-DF2 its top was over 0.1 eV lower (about 14% of a typical barrier) in 24, and that much higher in 11. Only 10 of the lower ones were converged saddles that lead to the products, and those were at most 0.5 eV lower.", "As a test of the program alone, VASP made r²SCAN+rVV10 single points on the same structures for 1099 steps of smaller fragments without spin. Its barriers differed from our DFT code's by a mean 0.004 eV (0.6% of their mean size), and by at most 0.03."], "outcome": "On the lowest proposed path DFT couldn't converge this step's saddle, so the barrier is only an estimate, which may be too high or too low. The top is no stationary point: DFT relaxed it with its reacting coordinates held where PET-MAD's path was highest, and with springs on any other bond within the adsorbate that was about to part. Its distances from the slab were held too, as a first relaxation slid away from that point or was otherwise unsound. ", "reaction_energy_eV": {"r²SCAN+rVV10": -0.45, "optB88-vdW": -0.62, "RPBE": -0.58, "signs": "agree"}, "in_rev-vdW-DF2": {"apart": {"MoF5*": "Mo to 1 Mo and 2 Si; F to 1 Si (×3)", "SiI3*": "Si to 1 Si", "MoF4*": "Mo to 1 Mo and 2 Si; F to 1 Si (×2)", "SiFI3*": "I to 1 Si (×3)"}, "at_the_top": {"bonds_to_the_slab_Å": {"Mo1–Si(s)": [2.45], "Mo1–Mo(s)": [3.02], "F5–Si(s)": [1.67]}, "own_bonds_Å": {"Mo1–F2": 1.92, "Mo1–F3": 2.25, "Mo1–F4": 1.87, "Mo1–F5": 2.44, "Mo1–F6": 1.9, "F3–Si8": 2.17, "I7–Si8": 2.48, "Si8–I9": 2.48, "Si8–I10": 2.44}, "bader_charge_e": -1.21, "bader_charges_e": {"Mo1": 1.78, "F2": -0.65, "F3": -0.75, "F4": -0.6, "F5": -0.86, "F6": -0.61, "I7": -0.32, "Si8": 1.44, "I9": -0.31, "I10": -0.33}, "work_function_eV": {"clean": 4.59, "with_it": 4.61}, "d_band_centre_of_the_bonded_atoms_when_clean_eV": -0.28, "moment_of_the_cell_μB": 0.72, "largest_move_of_a_slab_atom_Å": 0.13, "wavenumbers_cm-1": "305i 11i 12 17 18 24 27 41 50 59 64 83 86 102 107 120 131 171 199 225 240 268 314 339 381 414 506 536 569 619", "structure_Å": "Mo1 0.00 0.00 1.83; F2 -1.77 0.74 1.83; F3 2.23 0.11 2.12; F4 0.58 -1.68 2.42; F5 -1.71 -1.74 1.69; F6 0.32 1.58 2.83; I7 4.89 -2.01 3.56; Si8 3.72 0.17 3.70; I9 5.07 2.10 2.95; I10 2.49 0.46 5.78; Mo(s) -0.39 -0.44 -1.12; Si(s) 1.40 0.90 0.04; Si(s) -1.87 -2.20 0.09"}}, "notes": ["SiFI3* is taken as it lands from the gas, with no full bond from its Si to the slab. A form with one may be much lower, and may be the one in which it lands on another face.", "Whatever has over nine atoms other than H is in a wider cell than the rest. Each energy is taken against its own cell's clean slab."], "run_times": ["a search for a fragment's poses with the learned potential PET-MAD (118 atoms): 1,704 s on 16 vCPUs (AMD EPYC).", "a search for a step's saddles with the learned potential PET-MAD (122 atoms): 3,683 s on 16 vCPUs (Intel Xeon).", "rev-vdW-DF2 search for a saddle and its ends in our DFT code, with the learned potential PET-MAD choosing the steps, 2 runs (122 atoms): 5,134 to 6,466 s each on 16 vCPUs (AMD EPYC, Intel Xeon).", "rev-vdW-DF2 relaxation of a slab in our DFT code (112 atoms): 64 s on 16 vCPUs (AMD EPYC).", "rev-vdW-DF2 single point on a slab in our DFT code, with a search for lower electronic states, 3 runs (112 to 122 atoms): 41 to 309 s each on 16 vCPUs (AMD EPYC).", "r²SCAN+rVV10 single point on a slab in our DFT code, with a search for lower electronic states, 2 runs (112 to 122 atoms): 120 to 632 s each on 16 vCPUs (AMD EPYC, Intel Xeon).", "optB88-vdW single point on a slab in our DFT code, with a search for lower electronic states, 2 runs (112 to 122 atoms): 40 to 279 s each on 16 vCPUs (AMD EPYC, Intel Xeon).", "RPBE single point on a slab in our DFT code, with a search for lower electronic states, 2 runs (112 to 122 atoms): 36 to 167 s each on 16 vCPUs (AMD EPYC, Intel Xeon).", "searches for saddles and their ends with a learned potential, and not DFT (122 atoms): 15 s on one shared H100.", "rev-vdW-DF2 relaxation of a held top in our DFT code, with the learned potential PET-MAD choosing the steps (122 atoms): 357 s on 16 vCPUs (Intel Xeon).", "rev-vdW-DF2 force constants of an adsorbate by finite differences in our DFT code, 2 runs (122 atoms): 1,482 to 5,104 s each on 16 vCPUs (AMD EPYC, Intel Xeon)."]}